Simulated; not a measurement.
{"formula": "Mn13Si3", "space_group": "P4mm", "property": "orbital make-up of the electronic states", "method": {"name": "r²SCAN, with Löwdin's projections of the states", "program": "our DFT code", "known_error": "In our tests on 61 crystals, our DFT code and VASP agreed within 0.05 eV on a centre and 1 point on a share nine times in ten, but another choice of orbitals often changes a share by 10 to 60% of itself, and typically moves a centre by 0.1 eV, or by 0.3 for an early metal's d and 0.7 for a metal's p."}, "notes": ["Our DFT code projects the states on free atoms' orbitals, made orthogonal by Löwdin's method, and our own script averages over energy, so counts and shares are approximate.", "A shell's centre is the mean energy of the middle 80% of its filled states, over all its element's atoms, and its marks are the means around their 10% and 90% points. Its count includes its share of the bonds, so a formally empty shell has one too.", "Energies are from the Fermi level, and states are counted down to −12 eV, or −17 for Si 3p. A shell may have gaps between its marks, so its centre is a mean and needn't be a level. Weight in a distant band can pull a mark far out, and the centre too.", "Densities of states are of both spins, and are converged to about 5%, except beside narrow peaks and in dips. Those at the Fermi level are averaged over about 0.1 eV, so beside a steep edge they take in its tail.", "The rest of the states lies in shells that aren't named, such as most elements' outer s, or in no orbital, as between the atoms. Most metals' empty p shells aren't projected on, so their neighbours' counts and shares take in part of that weight.", "The remaining notes are on the crystal's structure and ground state.", "r²SCAN can give a metal moments that are too large, or that the real one lacks, and can choose the wrong order.", "r²SCAN's large moments on Mn made several metals' volumes over 5% too large in our tests."], "caution": "The crystal's structure or ground state is in some doubt; see the notes after the results.", "values": {"filled_shells": {"Mn 3d": {"electrons_per_atom": 5.8, "centre_eV": -2.76, "lower_mark_eV": -4.7, "upper_mark_eV": -0.9}, "Si 3p": {"electrons_per_atom": 3.4, "centre_eV": -4.32, "lower_mark_eV": -6.5, "upper_mark_eV": -1.3}}, "states_at_the_fermi_level_per_eV_per_atom": 0.61, "mean_states_per_eV_per_atom_in_ranges_from_the_fermi_level": {"−1.5 to 0 eV": 0.75, "−0.3 to 0 eV": 0.61, "0 to 0.3 eV": 0.71, "0 to 1.5 eV": 0.86}, "shares_at_the_fermi_level_percent": {"Mn 3d": 84, "Si 3p": 6, "the rest": 10}, "states_at_the_fermi_level_per_eV_per_atom_of_its_element": {"Mn 3d": 0.62, "Si 3p": 0.2}}, "structure": {"cell": {"a": 5.304, "c": 7.131}, "sites": [["Mn", "1a", 0, 0, 0], ["Mn", "1a", 0, 0, 0.4734], ["Mn", "1b", 0.5, 0.5, 0.5038], ["Mn", "2c", 0.5, 0, 0.9878], ["Mn", "4d", 0.2473, 0.2473, 0.7359], ["Mn", "4d", 0.2571, 0.2571, 0.2426], ["Si", "1b", 0.5, 0.5, 0.9826], ["Si", "2c", 0.5, 0, 0.4899]], "relaxed_in": "r²SCAN", "starting_structure": "a calculated one, made by putting other elements into a structure from the Materials Project or the Crystallography Open Database and relaxing it with the learned potential PET-OMat"}, "ground_state": {"method": "r²SCAN", "program": "our DFT code", "energy_above_hull_meV_per_atom": 60, "magnetic_order": "antiferromagnetic", "kind_of_order_is_decided_in_this_method": false}, "notes_on_the_results": {"notes": ["Within 1.5 eV of the Fermi level the density of states, per eV and atom and averaged over about 0.1 eV, is highest (1.16) at +0.70 eV. Within 1.5 eV of the Fermi level it is lowest (0.53) at −0.50 eV.", "The remaining notes are on the crystal's structure and ground state.", "The crystal's relaxation began in space group Pm-3m with 16 atoms in the primitive cell, and didn't keep that symmetry.", "The magnetic order is undecided, since the lowest states are too close to rank with confidence."]}, "run_times": {"this_property": ["Our DFT code, r²SCAN single point with density of states (32 atoms, 147 k-points, 845-point k-mesh for the density of states, spin-polarised): 3.2 min on 16 vCPUs (AMD EPYC)."]}}